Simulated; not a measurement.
{"formula": "ZnInAlO4", "space_group": "Cmcm", "property": "point defect", "of": {"defect": "O vacancy", "site": ["O", "8g", 0.2355, 0.5143, 0.25]}, "method": {"name": "DD-RSH-CAM supercell at one k-point, with the atoms held where r²SCAN left them after a search in PBEsol, and corrected for its size", "program": "VASP 6.6.1, with our DFT code for the band gap and the permittivities, and pydefect 0.10.1 for the correction", "known_error": "Seven anion vacancies' levels were 0.2 eV from measured ones on average."}, "notes": ["Only the nearest neighbours are listed, so longer bonds may be left out.", "In our tests on nine oxides of Zn, Cd or main-group metals, DD-RSH-CAM's gap was always wider than the measured one, by 0.7 eV on average. So this gap may be too wide, and levels may lie nearer one edge or both than is given.", "The remaining notes are on the crystal's structure and ground state.", "The gap of an oxide of Zn, Cd, In or tetravalent Sn in r²SCAN is often half the real one."], "caution": "Some of these results are doubtful; see the notes after them.", "structure": {"cell": {"a": 5.771, "b": 8.797, "c": 6.348}, "sites": [["Zn", "4c", 0, 0.3353, 0.25], ["In", "4a", 0, 0, 0], ["Al", "4c", 0, 0.6494, 0.25], ["O", "8f", 0, 0.2409, 0.5213], ["O", "8g", 0.2355, 0.5143, 0.25]], "relaxed_in": "r²SCAN", "starting_structure": "a calculated one from the Alexandria database"}, "values": {"host_band_gap_eV": 4.89, "stable_charges": [2, 0], "further_charges_may_be_stable": true, "transition_levels": [{"charges": "+2/0", "above_valence_band_eV": 3.56, "below_conduction_band_eV": 1.33}]}, "ground_state": {"method": "r²SCAN", "program": "our DFT code", "energy_above_hull_meV_per_atom": 92, "magnetic_order": "none"}, "notes_on_the_results": {"notes": ["Charges from +2 to 0 were calculated, in a supercell of 84 atoms whose images lie 9.7 Å apart. There, at one mean-value k-point, away from Γ, VASP relaxed eight defect structures with PBEsol, and then, with r²SCAN, the best at each charge that the defect held. A relaxation stops, often at its first step in the second functional, once it is predicted to gain under 4 meV more in the first or 8 meV in the second, and that gain is counted. One that runs out of steps may have up to 50 meV left. The size correction (after Kumagai and Oba) uses a static permittivity of 8.0 to 18.5 by axis. Of two sites it is on the one that is lowest at a charge of +2, by 0.43 eV in PBEsol. Its other charges were started only there, and on another site its levels may differ.", "VASP then ran DD-RSH-CAM on three of the defect's structures and on the perfect cell, with the atoms held. Those are the states that were stable in r²SCAN or might become so, and the hybrid hasn't tested any other charge. The valence-band top is the perfect cell's highest level, moved by r²SCAN's step from its k-point to the true top, and the gap of 4.9 eV is DD-RSH-CAM's by our DFT code. DD-RSH-CAM's share of exact exchange falls from 100% at short range to 27% at long range, which is the inverse of the crystal's electronic permittivity, and is half way between at 0.3 Å.", "As the Fermi level rises through the gap, the defect's charge goes from +2 to 0. (+2/0) lies 3.56 eV above the valence-band top and 1.33 eV below the conduction-band bottom. It takes more than one electron at once, but there the charge +1 lies 0.05 eV higher, so near that a negative U isn't shown. No negative state was found to be stable in the gap.", "Counting from the valence-band top, the study from r²SCAN's energies, in HSE06's gap of 3.3 eV, has (+2/0) at 2.29 eV. That puts (+2/0) 1.04 eV below HSE06's conduction-band bottom.", "At a charge of +2, one Al atom nearby moves 1.4 Å away from the site, and then has 3 O at 1.79 to 1.87 Å. At a charge of 0, one Al atom nearby moves 1.4 Å away from the site, and then has 5 O at 1.81 to 2.16 Å.", "No run was made at a negative charge, since the search stops where PBEsol shows no level of the defect's own for more electrons, so such a state isn't ruled out."]}, "run_times": {"this_property": ["Our DFT code, r²SCAN DFPT permittivity and Born charges with their ground state (14 atoms, 90 k-points, further k-points of its own for the field's response): 35 s on 4 vCPUs (AMD EPYC 9R45).", "Our DFT code, RPA@r²SCAN dielectric matrix at one q-point with its ground state (14 atoms, 4 k-points, 672 empty bands, 150 eV screening cutoff): 12 s on 16 vCPUs (AMD EPYC).", "Our DFT code, DD-RSH-CAM single point (14 atoms, 64 k-points): 33 s on 16 vCPUs (AMD EPYC).", "Our DFT code, r²SCAN single point (14 atoms, 60 k-points): 17 s on 4 vCPUs (Intel Xeon).", "Our DFT code, HSE06 single point (14 atoms, 64 k-points): 25 s on 16 vCPUs (AMD EPYC).", "Our DFT code, r²SCAN single point with band energies (14 atoms, 180 k-points, bands at 4 k-points): 10 s on 4 vCPUs (Intel Xeon 6975P-C).", "Our DFT code, r²SCAN DFPT Γ-point phonons, permittivity and Born charges with their ground state (14 atoms, 90 k-points, further k-points of its own for the field's response): 3.3 min on 4 vCPUs (Intel Xeon Platinum 8375C).", "pydefect, finite-size charge corrections, 9 runs: 2 to 3 s each on 4 vCPUs, summing to 19 s.", "Its runs, timed or not, include those on the perfect crystal, and the semilocal search for the defect's structures."]}}